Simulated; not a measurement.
{"formula": "CaY2Mg5", "space_group": "I4/mmm", "property": "Bader charges", "method": {"name": "r²SCAN, with Bader's analysis of the density", "program": "our DFT code", "known_error": "In our tests on over 100 crystals, our DFT code's and VASP's mean charges of an element differed by 0.01 e in the median, and by about 0.3 e at most, in perchlorates, where our DFT code's match a calculation with all the electrons."}, "notes": ["Sites are numbered by element in the order of the structure's list, and are given only where an element's atoms differ by 0.05 e or more.", "A Bader charge is not an oxidation state: in a salt it's usually smaller, and in an alloy it also counts how the atoms share the space.", "Our own script averages the atoms' charges, and gives any maximum of the density on a bond between two like atoms of a non-metal or metalloid to those atoms.", "Electrons between the atoms, as in an electride, count as an atom's unless the density has a maximum there."], "caution": "The crystal's structure or ground state is in some doubt; see the notes after the results.", "values": {"mean_charges_e": {"Ca": 1.17, "Y": 0.92, "Mg": -0.6}, "charges_of_unlike_sites_e": {"Mg1": 0.37, "Mg2": -0.84}, "mean_basin_volumes_Å3": {"Ca": 17.0, "Y": 24.6, "Mg": 30.0}}, "structure": {"cell": {"a": 5.303, "c": 15.384}, "sites": [["Ca", "2a", 0, 0, 0], ["Y", "4e", 0, 0, 0.2578], ["Mg", "2b", 0, 0, 0.5], ["Mg", "8g", 0, 0.5, 0.1214]], "relaxed_in": "r²SCAN", "starting_structure": "a calculated one from the Alexandria database"}, "ground_state": {"method": "r²SCAN", "program": "our DFT code", "energy_above_hull_meV_per_atom": 51, "magnetic_order": "antiferromagnetic", "kind_of_order_is_decided_in_this_method": false}, "notes_on_the_results": {"notes": ["The remaining notes are on the crystal's structure and ground state.", "The magnetic order is undecided, since the lowest states are too close to rank with confidence. DFT often gives a metal weak moments that the real one lacks, so this one's may not be real."]}, "run_times": {"this_property": ["Our DFT code, r²SCAN single point with Bader charges (16 atoms, 196 k-points, spin-polarised): 31 s on 16 vCPUs (AMD EPYC)."]}}